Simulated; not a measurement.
{"formula": "Mn4Ni15Si", "space_group": "P4/mmm", "property": "magnetic ground state among collinear orders", "method": {"name": "r²SCAN", "program": "dft", "known_error": "On metals of V to Ni other than oxides and halides in our tests, it told rightly whether a magnet has a net moment or is an antiferromagnet in 82 of 96, made strong magnets' net moments 14% too large on average, and gave moments to 13 of 22 that have no magnetic order. Its competing phases and elements may have used any of our builds. Put on one zero, their energies agreed within 0.13 meV per atom in nine of ten, but about one magnetic run in fifty ended in another state."}, "notes": ["The moments are spins alone, and a site's is that within a sphere whose radius is about 0.4 of its atom's shortest bond.", "A label such as Mn1 counts that element's sites, in the structure's order.", "Moments that are too large can reverse the polarisation's sign, as they do in iron.", "In our tests r²SCAN made most magnetic metals' net moments too large, a few by over half. A weak moment can be several times too large, and even a large one may not be real."], "caution": "Some of these results are doubtful; see the notes after them.", "structure": {"cell": {"a": 3.54, "c": 17.586}, "sites": [["Mn", "2g", 0, 0, 0.1972], ["Mn", "2g", 0, 0, 0.3989], ["Ni", "1c", 0.5, 0.5, 0], ["Ni", "2e", 0, 0.5, 0.5], ["Ni", "2h", 0.5, 0.5, 0.1957], ["Ni", "2h", 0.5, 0.5, 0.3988], ["Ni", "4i", 0, 0.5, 0.0947], ["Ni", "4i", 0, 0.5, 0.2976], ["Si", "1a", 0, 0, 0]], "relaxed_in": "r²SCAN", "starting_structure": "a calculated one from the Alexandria database"}, "values": {"magnetic_order": "ferromagnetic", "kind_of_order_is_decided_in_this_method": true, "net_moment_μB_per_formula_unit": 22.96, "magnetisation_T": 1.21, "site_moments_μB": {"Mn1": 3.56, "Mn2": 3.53, "Ni1": 0.36, "Ni2": 0.74, "Ni3": 0.72, "Ni4": 0.76, "Ni5": 0.48, "Ni6": 0.75}, "spin_polarisation_at_fermi_level_percent": -33, "list_of_orders": [{"order": "parallel spins", "energy_meV_per_magnetic_atom": 0}, {"order": "spins opposed in none of the Mn1–Mn1 pairs at 3.54 Å, none of the Mn1–Mn2 pairs at 3.55 Å, none of the Mn2–Mn2 pairs at 3.56 Å and all of the Mn1–Mn1 pairs at 6.95 Å", "energy_meV_per_magnetic_atom": 5.6}, {"order": "spins opposed in none of the Mn1–Mn1 pairs at 3.54 Å, none of the Mn1–Mn2 pairs at 3.55 Å, all of the Mn2–Mn2 pairs at 3.56 Å and none of the Mn1–Mn1 pairs at 6.95 Å", "energy_meV_per_magnetic_atom": 28}, {"order": "spins opposed in all of the Mn1–Mn1 pairs at 3.54 Å, none of the Mn1–Mn2 pairs at 3.55 Å, none of the Mn2–Mn2 pairs at 3.56 Å and none of the Mn1–Mn1 pairs at 6.95 Å", "energy_meV_per_magnetic_atom": 111}]}, "ground_state": {"method": "r²SCAN", "program": "dft", "energy_above_hull_meV_per_atom": 3}, "notes_on_the_results": {"notes": ["By their coarse meshes of k-points, the list's energies can be several meV off.", "The polarisation is averaged over about 0.1 eV, and is negative since it favours the minority spin.", "This is the lowest state found from 26 collinear starts. The list's distances and energies, per magnetic atom, are from rougher runs with fewer k-points, on the structure relaxed from parallel spins. With the two compared states relaxed and with the full k-points, the best other state lies 6.0 meV per magnetic atom higher. The list leaves out further states, from +35 up. The atoms that count as magnetic here are all of the Mn and 2/3 of the Ni."]}}